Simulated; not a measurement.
{"step": "MoH2Cp2* → MoH2(Cp)* + (Cp)*", "covered_by": "CO*, 11 in the cell, or 6.6 a nm²", "abbreviations": {"Cp": "cyclopentadienyl, C5H5"}, "face": "Mo(321)", "about": "Part of a network of reactions for the thermal atomic layer deposition of Mo on itself. The slab was cut from the crystal at rev-vdW-DF2's lattice (a = 3.149 Å), and is 8.2 Å thick, with its lowest 45% of atoms held. It has narrow (110) terraces, between close-packed steps. In rev-vdW-DF2's tests of this slab with Cl, CO and an adatom, a finer k-mesh than the energies' moved an energy of adsorption by up to 0.02 eV (0.9%), a wider cell (where the site was the same) by 0.010 eV (0.5%), and more held layers by 0.007 eV (0.4%), where the percentages are of those energies' mean size.", "method": "Plane-wave PAW DFT in our DFT code. rev-vdW-DF2 made the structures and vibrations, from starts that learned potentials proposed, and r²SCAN+rVV10, optB88-vdW and RPBE are single points on those structures. optB88-vdW is close kin to rev-vdW-DF2, so their agreement shows little. RPBE has no dispersion, so it binds large fragments too weakly, to the slab and to each other. A star marks what is adsorbed. Energies are electronic, with no zero-point energy unless they say so. PET-MAD ran with D3 dispersion. The slab is Mo99, with its lowest 45 atoms held, in a cell of 1.67 nm² by 25 Å, with a dipole correction. Its k-mesh is 2×2 shifted for structures and 2×2 shifted for energies, which are extrapolated from a Gaussian smearing of 0.2 eV. Each energy had a search for lower electronic states. rev-vdW-DF2's also tested for a magnet, and the other methods have spin only where it found one. In a bond or a structure the slab's atoms are marked (s) and the layer's (l), and z is from the slab's highest atom under the layer alone. Atoms count as bonded within 1.22 times the sum of their covalent radii plus 0.1 Å, and hollows of different stacking aren't told apart. Wavenumbers are with the slab held still, so by the reduced mass the stretch of a bond to one of its atoms is too low, by up to about half where that atom is much the lighter. The layer is held still too, so the stretch of a heavy atom's bond to one of its light atoms can be several times too low. The layer's copies are spectators, and whatever the equation names is added to them. Every structure has that same count, which stay whole on the slab but are arranged anew, and its energy is taken against the layer alone, as its own search arranged it, which needn't be the lowest way. What is added can squeeze the spectators into the rest of a small cell, which can cost more than on a wide face at this coverage. Only a metal atom that is added, bare or in a complex, may bond to spectators, and not if one of its ligands is their like. Any other bond to one counts as another species, and so as another step. Whether such a layer would form, or last at a process's temperature, isn't tested here. Each reactant and product is at its lowest found, in a cell of its own with the whole layer. But MoH2Cp2* was sought by landing the free molecule, so a lower form may lie behind a barrier. A path may pass through such a form, and the values still count from the given one.", "the_layer_alone_in_rev-vdW-DF2": {"copies_by_their_bonds": {"C to 4 Mo; O to 1 Mo": 5, "C to 3 Mo; O to 2 Mo": 4, "C to 2 Mo; O to 1 Mo": 1, "C to 3 Mo; O to 1 Mo": 1}}, "search": "The learned potential PET-MAD began 32 scans, tried tops in 112 further arrangements of the spectators, and refined the lowest. DFT tried 3 of its lowest paths, and a lower one may exist. Moves between sites, of the spectators too, are taken to be faster than the step.", "known_errors": ["Against 15 barriers of small molecules on Ru, Rh, Ir and NiAl, derived from measurements (three are those of functionals that match molecular beams, one of them RPBE), the mean absolute error was 0.41 eV (46% of the mean size) in rev-vdW-DF2, 0.50 (55%) in r²SCAN+rVV10, 0.35 (39%) in optB88-vdW and 0.16 (18%) in RPBE. On average rev-vdW-DF2 put the 7 from the gas 0.56 eV (77%) too low, the 5 splittings on the surface 0.29 eV (31%) too low and the 3 recombinations 0.28 eV (22%) too high. In rev-vdW-DF2, 29 differences between them of over 0.2 eV (0.87 on average) were 58% off, and 86% had the right sign. So rev-vdW-DF2 missed our pass mark (0.2 eV and 25%, with differences under 50% off and 85% right in sign). RPBE met it. Trends between faces are barely tested. No measured case had a halogen, a precursor or a large ligand, or was on Mo or a silicide.", "In all 26 whole reactions that were checked against tabulated enthalpies (of metal halides, carbonyls and RuO₄), all four methods put the way from the gaseous precursor to the film too far uphill, by a mean 1.6 to 1.9 eV a molecule (47% to 57% of the mean size). Their spread doesn't show this error, and how it's shared among the steps is unknown.", "That check is of clean faces. Among spectators only two values were checked, water's binding among O on Ru and CO's barrier to burning among O on Rh (with 0.44 of a layer, against the measured 0.5), and the mean absolute error was 0.18 eV (20% of the mean size) in rev-vdW-DF2, 0.33 (37%) in r²SCAN+rVV10, 0.18 (21%) in optB88-vdW and 0.27 (30%) in RPBE. These are too few for a pass.", "A lower arrangement may exist. A fragment that is no step's reactant has seldom had such a start.", "Of 161 random states and tops on covered faces, a search twice as long from another seed found one lower by over 0.1 eV for 29 (18%), by 1.12 eV at most, and only a higher one for 25. It found one for 1 of the 2 that had none.", "In 14 random cases with no spin in the narrower cells, VASP's r²SCAN+rVV10 gave the saddles' heights over their two ends within 0.008 eV of this program's on average (1.0% of their mean size), and 0.04 eV at worst."], "outcome": "The top is a saddle that was converged on DFT's forces, with a negative curvature along its mode. DFT relaxations from its two sides gave the structures before and after it. Those could stop at 0.05 eV/Å, so either may be a shelf and no true minimum.", "top_above_the_reactants_eV": {"covered": {"rev-vdW-DF2": 0.48, "r²SCAN+rVV10": 0.45, "optB88-vdW": 0.53, "RPBE": 0.74, "range": "0.29 eV, 53% of their mean size (0.08 eV without RPBE)"}, "clean": {"rev-vdW-DF2": 0.01, "r²SCAN+rVV10": 0.0, "optB88-vdW": -0.02, "RPBE": -0.04}}, "top_above_the_free_molecule_eV": {"covered": {"rev-vdW-DF2": -3.08, "r²SCAN+rVV10": -3.24, "optB88-vdW": -2.97, "RPBE": -0.29, "range": "2.95 eV, 123% of their mean size (0.27 eV without RPBE)", "signs": "agree"}, "clean": {"rev-vdW-DF2": -4.54, "r²SCAN+rVV10": -5.06, "optB88-vdW": -4.33, "RPBE": -2.25}}, "rise_of_the_top_from_the_clean_face_eV": {"rev-vdW-DF2": 1.47, "r²SCAN+rVV10": 1.82, "optB88-vdW": 1.37, "RPBE": 1.96, "range": "0.59 eV, 36% of their mean size (0.45 eV without RPBE)", "signs": "agree"}, "entrance": "PET-MAD pressed the molecule through the layer onto the slab and lifted it off in several ways, and DFT relaxed only the highest point of the lowest one or two, with the height of its centre held and springs that keep its bonds from stretching far, which can raise it. A point whose layer then moved by over 0.8 Å is passed over, so the easiest way in may be lower. It lay 3.8 Å from the slab, and at -0.59 eV against the free molecule in rev-vdW-DF2. So no clear barrier over the gas was seen, but the potential may hide one further in.", "rates": {"about": "By transition-state theory, at kT/h over the highest in free energy of the top and the two sides, with no tunnelling, diffusion or count of equivalent paths. Where two fragments meet, a constant is per site, and is to be multiplied by both coverages. The adsorbate's atoms vibrate harmonically on a rigid slab, with imaginary modes and those under 50 cm⁻¹ raised to that, which understates the entropy of what is loosely bound. They leave out the layer's own vibrations and the entropy of its arrangements. The products apart have no energy here, so no rise to them is counted.", "°C": [200, 300, 400], "forward": {"rev-vdW-DF2_zero_point_change_to_the_top_eV": 0.0, "rev-vdW-DF2_prefactor_over_the_top_at_300_°C_per_s": "4.9e+12", "log10_rate_constant_per_s": {"rev-vdW-DF2": [7.6, 8.5, 9.2], "r²SCAN+rVV10": [7.9, 8.7, 9.3], "optB88-vdW": [7.1, 8.1, 8.8], "RPBE": [4.8, 6.2, 7.2], "range": [3.1, 2.5, 2.1], "range_without_RPBE": [0.8, 0.6, 0.5]}}, "from_the_gas": {"about": "Of an ideal gas that is trapped at every collision, and then either leaves or takes this step, on 15 sites a nm². It assumes a free way to where the path begins, which may be a ready hole in the layer, so the real chance may be orders of magnitude lower.", "collisions_per_site_and_s_at_10_Pa": [5300.0, 4900.0, 4500.0], "log10_chance_per_collision_if_the_way_in_is_free": {"rev-vdW-DF2": [0.0, 0.0, 0.0], "r²SCAN+rVV10": [0.0, 0.0, 0.0], "optB88-vdW": [0.0, 0.0, 0.0], "RPBE": [-1.9, -2.5, -2.9], "range": [1.9, 2.5, 2.9], "range_without_RPBE": [0.0, 0.0, 0.0]}}}, "in_rev-vdW-DF2": {"apart": {"MoH2Cp2*": "Mo to 6 Mo; C to 1 Mo (×4); C to 3 Mo; C to 2 Mo; H to 1 Mo; H to 2 Mo (×2)"}, "along_the_path": {"before": {"eV_against_the_top_on_the_structures_mesh": -0.15, "parting_Mo1–C6_Å": 2.37, "bonded": "Mo to 6 Mo; C to 1 Mo (×4); C to 3 Mo; C to 2 Mo; H to 2 Mo (×2)"}, "top": {"eV_against_the_top_on_the_structures_mesh": 0.0, "parting_Mo1–C6_Å": 2.73, "bonded": "Mo to 5 Mo; C to 1 Mo (×3); C to 2 Mo (×3); H to 2 Mo (×2)"}, "after": {"eV_against_the_top_on_the_structures_mesh": -0.4, "parting_Mo1–C6_Å": 3.42, "bonded": "Mo to 6 Mo; C to 1 Mo; C to 2 Mo (×4); H to 2 Mo (×2)"}}, "at_the_top": {"bonds_to_the_slab_Å": {"Mo1–Mo(s)": [2.59, 2.83, 3.08, 3.15, 3.18], "C2–Mo(s)": [2.21], "C4–Mo(s)": [2.41, 2.56], "C6–Mo(s)": [2.22], "C8–Mo(s)": [2.42, 2.42], "C10–Mo(s)": [2.46, 2.47], "C20–Mo(s)": [2.66], "H22–Mo(s)": [1.92, 2.1], "H23–Mo(s)": [1.98, 2.01]}, "own_bonds_Å": {"C2–C4": 1.44, "C4–C6": 1.5, "Mo1–H7": 2.14, "C6–C8": 1.5, "C2–C10": 1.44, "C8–C10": 1.47, "Mo1–C12": 2.36, "Mo1–C14": 2.39, "C12–C14": 1.41, "Mo1–C16": 2.35, "C14–C16": 1.43, "Mo1–C18": 2.33, "C16–C18": 1.43, "Mo1–C20": 2.31, "C12–C20": 1.44, "C18–C20": 1.44, "Mo1–H22": 2.03, "Mo1–H23": 1.83}, "bader_charge_e": -1.16, "bader_charges_e": {"Mo1": 0.77, "C2": -0.16, "C4": -0.24, "C6": -0.31, "C8": -0.28, "C10": -0.21, "C12": -0.1, "C14": -0.11, "C16": -0.13, "C18": -0.15, "C20": -0.21}, "work_function_eV": {"the_layer_alone": 5.54, "with_it": 4.79}, "wavenumbers_cm-1": "72i 71 97 111 140 150 156 171 204 255 279 299 304 323 345 538 560 562 567 608 646 678 712 729 743 786 792 802 808 815 826 831 868 874 884 896 915 938 961 966 992 996 1033 1037 1044 1046 1096 1197 1214 1221 1261 1276 1313 1321 1335 1342 1380 1389 1407 2626 2947 3014 3093 3104 3105 3133 3140 3147 3181", "to_the_nearest_spectators_Å": ["H9–O(l) 2.16", "H11–O(l) 2.35", "H21–C(l) 2.41"], "structure_Å": "Mo1 0.00 0.00 0.88; C2 0.35 4.88 1.98; H3 0.64 5.72 2.61; C4 1.26 3.93 1.39; H5 2.33 3.93 1.65; C6 0.50 2.68 1.10; H7 0.97 1.77 1.58; C8 -0.94 2.99 1.38; H9 -1.54 2.23 1.87; C10 -0.99 4.37 1.85; H11 -1.81 4.79 2.44; C12 -1.45 -0.57 2.65; H13 -2.52 -0.41 2.62; C14 -0.48 0.29 3.20; H15 -0.68 1.27 3.64; C16 0.81 -0.31 3.06; H17 1.76 0.10 3.39; C18 0.64 -1.59 2.45; H19 1.40 -2.37 2.37; C20 -0.77 -1.74 2.18; H21 -1.30 -2.69 1.96; H22 1.91 0.33 0.29; H23 -1.59 -0.21 0.00; Mo(s) 1.62 0.78 -1.75; Mo(s) -0.75 -0.56 -1.79; Mo(s) -0.41 2.47 -0.92; Mo(s) -0.55 -2.91 -0.20; Mo(s) 1.78 -1.50 -0.25; Mo(s) -0.05 5.56 -0.08; Mo(s) 1.92 3.78 -0.93; Mo(s) -2.46 4.11 -0.12; Mo(s) -2.73 1.08 -0.98; O(l) -3.53 1.69 2.52; O(l) -3.61 5.49 1.10; C(l) -0.06 -4.51 0.99"}}, "notes": ["Where a top lies below the reactants or the products, the barrier is only the rise to the higher of those."], "doubts": ["Some of these results are doubtful; see the notes after them."], "notes_on_the_results": {"doubts": ["MoH2Cp2* has a ring that lies on the surface, and holds its Mo by only one carbon, so it's well on the way to splitting.", "MoH2Cp2* on the clean face has a ring that lies on the slab, and holds its Mo by only one carbon, so it's well on the way to splitting.", "On PET-MAD 18 of 112 starts of MoH2Cp2* on the clean face broke up, so it may split as it lands. Its state is only the lowest that stayed whole."]}, "run_times": ["a search for a fragment's layers with the learned potential PET-MAD (161 atoms): 7,889 s on 16 vCPUs (Intel Xeon).", "anneals by molecular dynamics, and relaxations with a learned potential, and not DFT (121 atoms): 131 s on one shared H100.", "relaxations with a learned potential, and not DFT (121 atoms): 2 s on one shared H100.", "rev-vdW-DF2 relaxation of a slab in our DFT code, 4 runs (121 atoms): 196 to 628 s each on 16 vCPUs (AMD EPYC, Intel Xeon).", "rev-vdW-DF2 single point on a slab in our DFT code, with a search for lower electronic states, 3 runs (121 to 144 atoms): 66 to 798 s each on 16 vCPUs (AMD EPYC, Intel Xeon).", "a search for a fragment's poses with the learned potential PET-MAD (122 atoms): 1,407 s on 16 vCPUs (AMD EPYC).", "a search for a step's saddles with the learned potential PET-MAD, 2 runs (122 to 144 atoms): 2,037 to 3,139 s each on 16 vCPUs (Intel Xeon).", "a search for a fragment's poses among spectators with the learned potential PET-MAD (144 atoms): 1,482 s on 16 vCPUs (AMD EPYC).", "rev-vdW-DF2 search for a saddle and its ends in our DFT code, with the learned potential PET-MAD choosing the steps (144 atoms): 3,751 s on 16 vCPUs (AMD EPYC).", "r²SCAN+rVV10 single point on a slab in our DFT code, with a search for lower electronic states, 2 runs (121 to 144 atoms): 270 to 277 s each on 16 vCPUs (AMD EPYC).", "optB88-vdW single point on a slab in our DFT code, with a search for lower electronic states, 2 runs (121 to 144 atoms): 76 to 89 s each on 16 vCPUs (AMD EPYC).", "RPBE single point on a slab in our DFT code, with a search for lower electronic states, 2 runs (121 to 144 atoms): 57 to 165 s each on 16 vCPUs (AMD EPYC, Intel Xeon).", "rev-vdW-DF2 force constants of an adsorbate by finite differences in our DFT code, 4 runs (144 atoms): 932 to 4,047 s each on 16 vCPUs (AMD EPYC, Intel Xeon)."]}